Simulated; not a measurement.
{"formula": "Li2O", "space_group": "Pnma", "property": "core-level binding energy in X-ray photoemission", "of": {"line": "O 1s"}, "method": {"name": "HSE06 without the valence electrons' spin–orbit coupling, with a core electron taken out of one atom in a supercell of 96 atoms, and the valence electrons relaxed (ΔSCF)", "program": "dft", "known_error": "In our tests without moments, this calculation in HSE06 missed 25 measured lines of B to Ti by 0.45 eV on average, mostly on the low side."}, "notes": ["The hole leaves the supercell charged. The DFT code adds 0.81 eV for its periodic images, with the electrons' permittivity of 2.8 to 2.9 that it gives in r²SCAN.", "Counted from the valence band's top, an energy tells as much of that top as of the atom's charge, and a spectrum that is counted from the Fermi level would lie higher.", "The energies are the calculation's own, with no measured line to set their scale. In the supercell, the DFT code's search for a lower state of the electrons was off. Satellites, vibrations and surfaces are left out.", "The remaining notes are on the crystal's structure and ground state.", "The gap in r²SCAN is typically 20 to 30% too narrow, by our tests."], "values": {"binding_energy_from_the_valence_band_top_eV": 526.56, "counted_from": "the valence band's top"}, "structure": {"cell": {"a": 5.054, "b": 3.089, "c": 5.813}, "sites": [["Li", "4c", 0.011, 0.25, 0.159], ["Li", "4c", 0.141, 0.25, 0.5799], ["O", "4c", 0.2541, 0.25, 0.9005]], "relaxed_in": "r²SCAN", "starting_structure": "a calculated one from the Materials Cloud three-dimensional crystals database, as copied in the data set Massive Atomic Diversity"}, "ground_state": {"method": "r²SCAN", "program": "dft", "energy_above_hull_meV_per_atom": 89, "magnetic_order": "none"}, "notes_on_the_results": {"notes": ["The same calculation in plain r²SCAN gives 528.07 eV. Part of that difference is the core's own, and alike in all of the element's crystals.", "The remaining notes are on the crystal's structure and ground state.", "The crystal lies 89 meV per atom above another structure of this formula, a measured one (COD 4121514) in space group Fm-3m."]}, "run_times": {"this_property": ["HSE06 single point (12 atoms, 64 k-points): 5 s on 16 vCPUs (AMD EPYC).", "r²SCAN DFPT permittivity and Born charges with their ground state (12 atoms, 108 k-points, 108-point k-mesh for the density and further k-points of its own for the field's response): 3 s on 16 vCPUs (AMD EPYC).", "pydefect, image-charge correction: 1 s on 4 vCPUs (AMD EPYC).", "HSE06 ΔSCF core-level binding energy from a ground state and a spin-polarised core-hole run (96 atoms, 8 k-points): 9.3 min on 16 vCPUs (AMD EPYC).", "r²SCAN single point (12 atoms, 64 k-points): 2 s on 4 vCPUs (AMD EPYC).", "r²SCAN ΔSCF core-level binding energy from a ground state and a spin-polarised core-hole run (96 atoms, 8 k-points): 41 s on 16 vCPUs (AMD EPYC).", "Together these used 2.7 vCPU-hours."]}}